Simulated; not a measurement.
{"formula": "Sr2Fe2O5", "space_group": "Ima2", "property": "band gap and magnetic moments under pressure", "method": {"name": "r²SCAN+U (U = 2.5 eV on Fe), from cells of slightly less and more volume with the shape and atoms relaxed, at 0 K", "program": "dft", "known_error": "In our tests of r²SCAN on nine mostly stiff crystals without moments, the gap's dE/d ln V was on average 1.0 eV from the measured one and its dE/dP 7 meV per GPa, though a soft crystal's error per GPa can be many times that, and those tests say nothing of a magnet's slopes."}, "notes": ["The remaining notes are on the crystal's structure and ground state.", "In our tests on oxides, the gap in r²SCAN with a U missed measured ones by 0.5 eV on average, and was about as often too wide as too narrow.", "r²SCAN+U can choose the wrong magnetic order, or give one to a crystal that really has none."], "caution": "Some of these results are doubtful; see the notes after them.", "values": {"gap_slope_with_pressure_meV_per_GPa": null, "gap_slope_with_log_volume_eV": null, "least_direct_gap_slope_with_log_volume_eV": null, "log_moment_slope_with_log_volume": 0.08, "hydrostatic_bulk_modulus_GPa": 128}, "structure": {"cell": {"a": 15.473, "b": 5.708, "c": 5.543}, "sites": [["Sr", "8c", 0.1087, 0.017, 0], ["Fe", "4a", 0, 0, 0.4953], ["Fe", "4b", 0.25, 0.5683, 0.0356], ["O", "4b", 0.25, 0.6408, 0.3698], ["O", "8c", 0.0086, 0.7474, 0.2468], ["O", "8c", 0.1397, 0.0514, 0.4808]], "relaxed_in": "r²SCAN+U (U = 2.5 eV on Fe)", "starting_structure": "a calculated one from the Materials Project"}, "ground_state": {"method": "r²SCAN+U", "program": "dft", "energy_above_hull_meV_per_atom": 0, "band_gap_eV": 2.28, "magnetic_order": "antiferromagnetic"}, "notes_on_the_results": {"notes": ["With 2% less and more volume (steps of 0.02 in ln V), and the shape and atoms relaxed, in the same magnetic order, the pressure changes by +2.66 and −2.44 GPa, which is a bulk modulus of 128 GPa. Each 1% of volume changes a by 0.30%, b by 0.34% and c by 0.36%.", "The r²SCAN+U gap changes by −48 meV when squeezed and by +25 meV when stretched. Those make no single slope. The squeezed side alone gives a dE/d ln V of 2.41 eV and the stretched side 1.25, and neither counts as a result.", "The least direct gap changes by −55 meV when squeezed and by +36 meV when stretched. Those make no single slope. The squeezed side alone gives a dE/d ln V of 2.73 eV and the stretched side 1.82, and neither counts as a result.", "The integral of the spin density's size, which is 0.98 μB per atom, changes by −0.18% when squeezed and by +0.16% when stretched, so d ln m/d ln V is 0.08."]}, "run_times": {"this_property": ["r²SCAN+U relaxation in a fixed cell, 6 runs (36 atoms, 80 k-points, spin-polarised): from 96 s (2 steps) to 3.4 min (4 steps) on 16 vCPUs (AMD EPYC), summing to 14 min.", "r²SCAN+U single point with band energies, 3 runs (36 atoms, 80 k-points, spin-polarised): from 80 s (bands at 35 k-points) to 2.1 min (bands at 34 k-points) on 16 vCPUs (AMD EPYC), summing to 5.1 min.", "Together these used 5.1 vCPU-hours."]}}